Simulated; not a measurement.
{"formula": "Y2PtAgGa4", "space_group": "Amm2", "property": "optical response and colour of a metal", "method": {"name": "r²SCAN", "program": "dft", "known_error": "In our tests on 21 metals, its reflectance near 633 nm missed the measured one by 4 percentage points in the median, but by 19 to 28 in copper, TiN and AuAl₂, and in an earlier test by 38 in VN."}, "notes": ["The spectrum is that of independent particles, without local fields or spin–orbit coupling. The free electrons' damping isn't calculated, but taken as 0.1 eV. The transitions between bands are smeared by 0.1 eV, and their lifetimes, which would smooth peaks and dips, are left out.", "A reflectance is a flat surface's at normal incidence, and the colour is that of its mirror reflection in daylight. They and ε are means over polarisations. The film is free-standing and has that mean ε, and the sunlight is AM1.5G. The sphere is far smaller than the wavelength, and a value for a range is a mean over photon energy.", "The lowest plasmon is taken as the first energy at which ε₁ rises through zero with an ε₂ under 2, or under 5 if that zero is sharp. The strongest peak of energy loss can lie far higher. Over 8 eV ε₁ often grazes zero, so the plasmon can be many eV wide, and another zero could have counted. Its energy hasn't been tested against measurement."], "structure": {"cell": {"a": 6.576, "b": 4.443, "c": 10.212}, "sites": [["Y", "2a", 0, 0, 0], ["Y", "2b", 0.5, 0, 0.1786], ["Pt", "2a", 0, 0, 0.2896], ["Ag", "2b", 0.5, 0, 0.8871], ["Ga", "4c", 0.1942, 0, 0.7124], ["Ga", "4c", 0.2999, 0, 0.4645]], "relaxed_in": "r²SCAN", "starting_structure": "a calculated one from the Open Quantum Materials Database"}, "values": {"unscreened_plasma_energy_of_free_electrons_eV": 3.41, "least_unscreened_plasma_energy_over_polarisations_eV": 2.82, "polarisation_of_plasmon_and_onset": "along b", "lowest_plasmon_eV": 14.04, "interband_onset_eV": null, "reflectance_percent": {"450 nm": 50, "550 nm": 53, "633 nm": 54, "650 nm": 55}, "permittivity_at_633_nm": {"ε1": -0.16, "ε2": 21}, "interband_ε2": {"0.5 eV": 40, "0.75 eV": 29, "1 eV": 34, "1.25 eV": 33, "1.5 eV": 27, "2 eV": 20, "3 eV": 15, "5 eV": 9.2}, "plasmonic_quality_−ε1/ε2_at_633_nm": 0.01, "colour_CIELAB": {"L*": 78, "a*": 0, "b*": 3, "C*": 3}, "sunlight_absorbed_by_an_opaque_piece_percent": 44, "daylight_through_a_10_nm_film_percent": 24, "width_of_hyperbolic_range_eV": 0.0, "absorption_of_a_small_sphere_in_water_um2_per_um3": {"400 to 700 nm": 14, "700 to 1350 nm": 4.6}, "mean_interband_ε2_from_800_to_2500_nm": 32}, "ground_state": {"method": "r²SCAN", "program": "dft", "energy_above_hull_meV_per_atom": 39, "magnetic_order": "none"}, "notes_on_the_results": {"notes": ["The free electrons' plasma energy is 3.41 eV (2.8 along a, 3.8 along b and 3.6 along c). The plasmon is given for light polarised along b, where the crystal conducts best. That polarisation's ε₁ first rises through zero at 0.83 eV, but with an ε₂ of 23 that is too damped to count as a plasmon. The lowest zero that is sharp, or has little loss, is the plasmon at 14.04 eV.", "Up to 8 eV, the mean ε₂ of the transitions between bands has a local peak of 37 at 1.1 eV. For light polarised along b, the ε₂ of the transitions between bands is already over 1 at 0.3 eV, the lowest energy that is looked at, so no onset is given. A clear window, in which it stays under 1 just above the plasmon, is looked for only where the plasmon lies under 5 eV.", "At 633 nm, by axis, ε is −4.1 + 22i along a, 6.5 + 17i along b and −2.9 + 23i along c. Depending on the polarisation, it reflects 59% along a, 46% along b and 58% along c, a contrast of 12 points by the unrounded values.", "The absorption of a small sphere of it in water has no strong, clear peak between 0.5 and 5 eV, but rises to 59 μm² per μm³ by 5 eV. The sphere's plasmon needs ε₁ near −3.5 and a small ε₂.", "From 1.60 eV to 4.42 eV, ε₁ is negative for one polarisation and positive for another, and that is the widest of several such stretches. But to count as hyperbolic it has to be larger in size than ε₂ in both, and no such range is 0.05 eV wide. Within that stretch it comes nearest at 3.64 eV, where ε is −0.39 + 14i along a, 3.7 + 12i along b and −3.0 + 10i along c."]}, "run_times": {"this_property": ["r²SCAN single point with independent-particle optics (8 atoms, 480 k-points, 240-point k-mesh for the optics, 115 bands, k·p interpolation between the k-points): 94 s on 4 vCPUs (AMD EPYC)."]}}